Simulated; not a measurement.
{"material": "amorphous SiO₂/largely crystalline HfO₂ with an oxide layer of 50% Ac and 50% Ge", "family": "dipole layers between amorphous silica and largely crystalline hafnia", "design": {"dopant": "Ge", "codopant": "Ac", "share": 50}, "added_cations_1e14_per_cm2": {"Ac": 3.63, "Ge": 3.63}, "method": "Learned potentials made this structure. NEP89 quenched the two films, and PET-MAD relaxed them, and then, with every mass set to 25 u, melted the middle of the stack at 5000 K, held it at 3200 K for 4.5 ps, cooled it to 1400 K in 9 ps and then to 100 K, and relaxed it. r²SCAN at 500 eV (PAW, Γ point, dipole correction) then relaxed it for up to 12 steps, towards 0.12 eV/Å. Atoms tagged 0 stayed where the potentials put them, and those tagged 2 moved as one body. The undoped stacks' and crystalline oxides' values were calculated beforehand in the DFT code, with the same PAW files. A threshold shift is the vacuum step of a blank, which is the same stack with a layer of HfO₂, less this stack's.", "check_against_measurements": "This method missed its check: for six elements, differences between mean shifts were 0.32 V off, where 0.25 was allowed and predicting no change gives 0.44. That supports a large change's direction, and not its size. The other quantities are unchecked. No measured shift was compared for Ac. No measured shift was compared for Ge.", "limits": "There is no silicon channel, gate metal or fixed charge, and the layer was put at the interface by hand. The potentials have no explicit long-range electrostatics. PET-MAD's energies favour large dipoles more than r²SCAN's do, so it probably exaggerates differences between layers. The slab's free faces can set its gap. The melt's height is fixed by an assumed volume for each oxide, which the added thickness mostly repeats.", "note": "This is one small glass. Its step scatters from glass to glass by 0.6 to 1.2 V, depending on the layer, so only the mean of many is a prediction. A state's shares are as the DFT code divides it among the atoms, and another division would give other shares.", "zero_of_the_shifts": "The blank only adds HfO₂ to HfO₂, which should shift nothing, yet its vacuum step lies 0.26 ± 0.05 V from that of the stack with no layer, for an unknown cause. So the zero of these shifts is unsure by about that much, and those from the blank were mostly more negative than the measured ones.", "threshold_shift_of_all_cells_V": {"mean": -0.442, "standard_error": 0.082, "cells": 124, "mean_from_the_stack_with_no_layer": -0.177}, "r2SCAN": {"vacuum_step_hafnia_less_silica_eV": -1.472, "slab_gap_eV": 4.068, "highest_filled_state_shares": {"O": 0.94, "Si": 0.03, "Hf": 0.0, "Ac": 0.02, "Ge": 0.01}, "lowest_empty_state_shares": {"O": 0.54, "Si": 0.02, "Hf": 0.31, "Ac": 0.05, "Ge": 0.08}, "threshold_shift_V": 0.049, "largest_force_left_eV_per_angstrom": 0.112, "dopants": {"Ac": {"effective_coordination_number": 5.82, "oxygen_bond_angstrom": 2.551, "share_of_its_oxygens_on_Si": 0.5, "share_of_its_oxygens_on_Hf": 0.35}, "Ge": {"effective_coordination_number": 3.93, "oxygen_bond_angstrom": 1.77, "share_of_its_oxygens_on_Si": 0.27, "share_of_its_oxygens_on_Hf": 0.4}}, "Si_O_Si_bridges": 41, "oxygens_on_one_Si": 14, "O_O_bonds": 0}, "structure_from_the_learned_potentials": {"cell_angstrom": [10.5, 10.5, 30.0], "elements": "O O Si O O O O O O Si Si O Si Si Si O O O Si O O O Si O O O Si Si O O Si O O O Si O Si O O Si O O O O O Si O Si O Si Si O O Si Si Si O O O O O Si O O O O Si Si O O O O Hf Hf O Hf O O Hf O Hf O O Hf Hf O Hf O Hf O O O O O O Hf O O O O O Hf O Hf O O Hf Hf O O Hf O O O O O O O O O Hf O O O O Hf O O Hf Hf Hf O O Hf O Hf Hf O O O O O Hf O Ac Ac O Ge O Ge Ac O O O O Ac O O O Ge O O Ge O O O", "tags": "1000010001111101010001000001111010010001110111011001110010010001001010101112121211112221212222111111221111212121222121221211221211112222222211221111111111111111111111", "positions_angstrom": [[5.035, 4.126, 10.404], [2.27, 1.735, 8.632], [4.449, 5.534, 6.434], [8.019, 7.15, 5.442], [8.524, 3.012, 6.666], [10.308, 4.773, 11.147], [5.318, 6.712, 5.693], [0.569, 9.319, 8.882], [6.514, 10.289, 7.932], [2.843, 0.778, 9.8], [1.006, 4.55, 12.201], [5.58, 8.717, 9.77], [4.372, 3.572, 14.641], [0.502, 1.577, 11.827], [6.81, 8.898, 8.749], [7.17, 0.377, 16.272], [5.598, 1.404, 6.069], [8.329, 9.036, 9.418], [6.651, 0.181, 6.334], [6.735, 7.722, 7.639], [9.37, 0.597, 8.085], [6.009, 2.369, 12.163], [8.494, 4.187, 7.779], [1.124, 5.967, 8.557], [9.398, 8.479, 7.132], [2.342, 7.92, 7.41], [1.857, 1.486, 7.044], [9.376, 3.697, 10.419], [4.288, 1.2, 10.41], [9.792, 0.141, 15.852], [5.15, 9.163, 12.962], [7.057, 4.287, 8.479], [6.265, 5.007, 12.601], [2.818, 5.676, 6.34], [5.484, 4.293, 8.824], [3.042, 3.827, 15.599], [4.62, 2.615, 6.566], [8.17, 0.663, 5.897], [8.886, 5.684, 7.362], [4.926, 7.429, 10.513], [0.987, 7.474, 10.871], [5.34, 4.632, 15.483], [1.88, 10.378, 6.812], [6.334, 10.028, 12.137], [9.19, 3.535, 19.058], [1.901, 6.396, 10.129], [4.791, 5.529, 8.029], [10.192, 4.979, 14.982], [5.434, 8.736, 14.472], [1.972, 9.331, 8.045], [1.638, 6.504, 7.09], [7.949, 4.396, 10.836], [1.186, 2.948, 12.518], [7.286, 5.733, 11.504], [9.27, 1.555, 6.762], [6.573, 7.714, 6.02], [2.192, 5.184, 11.268], [0.367, 1.914, 6.485], [4.869, 4.063, 5.834], [9.747, 2.222, 10.963], [4.868, 2.918, 8.168], [9.285, 6.987, 6.48], [3.149, 9.836, 9.037], [6.226, 6.408, 10.44], [9.59, 3.572, 8.807], [6.321, 9.27, 5.547], [5.312, 3.832, 11.963], [9.541, 9.507, 8.388], [1.706, 0.859, 10.951], [3.066, 2.214, 6.247], [3.49, 6.926, 9.951], [0.346, 6.641, 6.089], [1.696, 2.307, 16.101], [8.394, 4.882, 20.343], [1.482, 0.492, 19.062], [3.196, 0.706, 23.021], [6.258, 7.598, 16.965], [8.446, 9.798, 22.542], [4.83, 9.56, 20.41], [6.694, 7.393, 24.556], [6.455, 1.786, 19.456], [6.518, 8.399, 19.707], [10.212, 5.562, 20.931], [4.556, 3.95, 17.337], [10.195, 5.954, 23.032], [3.192, 4.58, 24.506], [8.449, 3.289, 24.129], [0.897, 8.66, 17.062], [4.947, 8.541, 24.127], [5.542, 5.492, 18.552], [1.447, 7.07, 22.74], [4.944, 1.824, 22.736], [4.946, 7.072, 22.738], [3.194, 9.83, 24.489], [3.167, 8.54, 20.107], [8.51, 9.655, 20.015], [2.061, 0.409, 15.607], [10.4, 0.432, 12.735], [4.095, 3.856, 13.069], [10.07, 0.436, 20.849], [10.194, 7.392, 24.555], [3.196, 5.953, 23.033], [1.346, 2.954, 20.093], [10.281, 1.859, 19.35], [6.706, 0.278, 20.842], [3.305, 4.173, 18.921], [6.695, 5.956, 23.03], [5.02, 4.64, 20.445], [10.2, 2.139, 24.549], [4.89, 2.09, 14.984], [8.446, 8.544, 24.127], [0.923, 8.642, 14.234], [8.451, 4.548, 22.55], [1.45, 1.824, 22.73], [1.441, 9.795, 22.542], [6.162, 2.794, 17.653], [6.698, 9.836, 24.499], [3.225, 0.484, 20.935], [4.951, 9.796, 22.543], [10.2, 4.582, 24.507], [1.578, 4.996, 20.236], [3.196, 2.136, 24.556], [6.633, 5.875, 20.912], [1.095, 6.152, 18.745], [4.941, 4.546, 22.55], [4.945, 3.289, 24.131], [3.346, 2.101, 17.41], [6.696, 4.582, 24.501], [3.002, 1.905, 19.411], [10.266, 7.243, 17.859], [1.464, 9.529, 20.421], [3.309, 5.709, 20.953], [8.444, 7.072, 22.738], [10.198, 0.704, 23.023], [6.696, 2.142, 24.552], [1.446, 8.539, 24.127], [6.696, 0.707, 23.024], [3.198, 7.39, 24.558], [10.195, 9.834, 24.498], [8.447, 1.823, 22.736], [8.454, 8.366, 15.114], [6.942, 3.426, 20.443], [1.448, 3.288, 24.128], [1.446, 4.544, 22.547], [4.763, 0.058, 16.146], [8.493, 2.605, 16.416], [4.901, 0.341, 18.828], [6.643, 7.001, 18.535], [8.372, 0.928, 18.928], [5.188, 0.876, 11.849], [6.892, 6.603, 14.789], [4.098, 10.464, 12.974], [4.735, 7.857, 12.091], [0.522, 5.343, 13.581], [8.57, 4.693, 14.919], [10.065, 8.558, 12.386], [10.331, 6.058, 16.192], [8.295, 6.305, 18.736], [8.678, 8.922, 17.945], [8.38, 9.602, 16.315], [8.107, 6.805, 12.353], [0.218, 3.454, 15.32], [0.792, 9.631, 15.604], [4.705, 2.611, 20.214], [10.257, 8.522, 19.892], [0.286, 2.124, 17.449]]}, "structure_after_r2SCAN": {"cell_angstrom": [10.5, 10.5, 30.0], "elements": "O O Si O O O O O O Si Si O Si Si Si O O O Si O O O Si O O O Si Si O O Si O O O Si O Si O O Si O O O O O Si O Si O Si Si O O Si Si Si O O O O O Si O O O O Si Si O O O O Hf Hf O Hf O O Hf O Hf O O Hf Hf O Hf O Hf O O O O O O Hf O O O O O Hf O Hf O O Hf Hf O O Hf O O O O O O O O O Hf O O O O Hf O O Hf Hf Hf O O Hf O Hf Hf O O O O O Hf O Ac Ac O Ge O Ge Ac O O O O Ac O O O Ge O O Ge O O O", "tags": "1000010001111101010001000001111010010001110111011001110010010001001010101112121211112221212222111111221111212121222121221211221211112222222211221111111111111111111111", "positions_angstrom": [[5.046, 4.093, 10.384], [2.27, 1.735, 8.632], [4.449, 5.534, 6.434], [8.019, 7.15, 5.442], [8.524, 3.012, 6.666], [10.384, 4.67, 11.178], [5.318, 6.712, 5.693], [0.569, 9.319, 8.882], [6.514, 10.289, 7.932], [2.787, 0.74, 9.82], [1.209, 4.418, 12.064], [5.562, 8.689, 9.725], [4.706, 3.446, 14.567], [0.517, 1.506, 11.824], [6.81, 8.898, 8.749], [7.773, -0.157, 16.151], [5.598, 1.404, 6.069], [8.326, 9.038, 9.404], [6.651, 0.181, 6.334], [6.735, 7.722, 7.639], [9.37, 0.597, 8.085], [6.113, 2.275, 12.046], [8.494, 4.187, 7.779], [1.124, 5.967, 8.557], [9.398, 8.479, 7.132], [2.342, 7.92, 7.41], [1.857, 1.486, 7.044], [9.432, 3.637, 10.42], [4.16, 1.18, 10.568], [10.398, -0.368, 15.82], [5.431, 8.998, 12.866], [7.057, 4.287, 8.479], [6.362, 4.937, 12.5], [2.818, 5.676, 6.34], [5.484, 4.293, 8.824], [3.526, 3.682, 15.693], [4.62, 2.615, 6.566], [8.17, 0.663, 5.897], [8.886, 5.684, 7.362], [4.956, 7.371, 10.443], [1.062, 7.386, 10.852], [5.826, 4.394, 15.326], [1.88, 10.378, 6.812], [6.468, 9.939, 11.928], [10.044, 3.044, 18.973], [1.958, 6.349, 10.065], [4.791, 5.529, 8.029], [10.72, 4.615, 14.886], [5.949, 8.484, 14.284], [1.972, 9.331, 8.045], [1.638, 6.504, 7.09], [8.009, 4.341, 10.775], [1.393, 2.819, 12.317], [7.344, 5.694, 11.381], [9.27, 1.555, 6.762], [6.573, 7.714, 6.02], [2.311, 5.055, 11.06], [0.367, 1.914, 6.485], [4.869, 4.063, 5.834], [9.76, 2.152, 10.962], [4.868, 2.918, 8.168], [9.285, 6.987, 6.48], [3.149, 9.836, 9.037], [6.266, 6.355, 10.332], [9.59, 3.572, 8.807], [6.321, 9.27, 5.547], [5.41, 3.744, 11.902], [9.541, 9.507, 8.388], [1.572, 0.647, 10.889], [3.066, 2.214, 6.247], [3.524, 6.909, 9.871], [0.346, 6.641, 6.089], [2.361, 1.966, 15.951], [9.201, 4.377, 20.162], [2.27, -0.007, 18.859], [3.996, 0.123, 22.826], [7.057, 7.205, 16.851], [9.246, 9.215, 22.348], [5.607, 9.04, 20.203], [7.495, 6.81, 24.361], [7.222, 1.264, 19.199], [7.278, 7.868, 19.579], [11.021, 5.056, 20.755], [5.285, 3.492, 17.149], [10.996, 5.371, 22.838], [3.992, 3.997, 24.311], [9.249, 2.706, 23.934], [1.628, 8.186, 16.882], [5.747, 7.958, 23.932], [6.317, 5.013, 18.364], [2.247, 6.487, 22.545], [5.744, 1.242, 22.541], [5.746, 6.489, 22.543], [3.994, 9.247, 24.294], [3.947, 8.036, 19.857], [9.28, 9.162, 19.838], [2.653, 0.059, 15.476], [10.423, 0.516, 12.906], [4.233, 3.747, 13.046], [10.871, -0.088, 20.66], [10.994, 6.809, 24.36], [3.996, 5.37, 22.838], [2.133, 2.445, 19.873], [11.051, 1.351, 19.136], [7.479, -0.232, 20.642], [4.127, 3.667, 18.805], [7.495, 5.373, 22.835], [5.816, 4.091, 20.253], [11.0, 1.557, 24.354], [5.171, 1.935, 14.868], [9.246, 7.961, 23.933], [1.479, 8.433, 14.004], [9.251, 3.965, 22.355], [2.25, 1.241, 22.536], [2.241, 9.213, 22.347], [6.851, 2.263, 17.403], [7.498, 9.253, 24.304], [3.994, -0.061, 20.754], [5.751, 9.214, 22.348], [11.001, 3.999, 24.312], [2.381, 4.485, 20.025], [3.996, 1.553, 24.361], [7.415, 5.329, 20.742], [1.898, 5.65, 18.55], [5.741, 3.963, 22.355], [5.745, 2.706, 23.936], [4.003, 1.671, 17.251], [7.496, 4.0, 24.306], [3.786, 1.397, 19.245], [11.024, 6.782, 17.754], [2.259, 9.028, 20.208], [4.102, 5.181, 20.778], [9.244, 6.49, 22.544], [10.998, 0.122, 22.828], [7.496, 1.56, 24.357], [2.246, 7.957, 23.932], [7.496, 0.124, 22.829], [3.998, 6.807, 24.364], [10.995, 9.251, 24.303], [9.247, 1.241, 22.541], [9.061, 7.992, 14.846], [7.715, 2.926, 20.139], [2.249, 2.706, 23.934], [2.246, 3.962, 22.353], [5.326, -0.255, 15.98], [9.207, 1.967, 16.0], [5.633, -0.155, 18.64], [7.42, 6.504, 18.377], [9.144, 0.422, 18.75], [5.268, 0.764, 11.843], [7.388, 6.255, 14.616], [4.385, 10.298, 13.09], [4.81, 7.767, 12.018], [0.938, 5.148, 13.504], [9.123, 4.258, 14.803], [10.256, 8.52, 12.444], [10.876, 5.666, 16.103], [9.072, 5.825, 18.614], [9.391, 8.404, 17.8], [8.976, 9.07, 16.191], [8.21, 6.739, 12.207], [0.867, 3.114, 15.162], [1.444, 9.24, 15.49], [5.5, 2.058, 20.06], [11.04, 8.02, 19.706], [0.946, 1.633, 17.221]]}, "run_times": ["melt and quench of 2 cells with the learned potential PET-MAD, 64 runs (166 atoms): 2,563 to 6,130 s each on 4 vCPUs (AMD EPYC, Intel Xeon).", "r²SCAN relaxation, 128 runs (166 atoms): 280 to 3,673 s each on 16 vCPUs (AMD EPYC, Intel Xeon).", "HSE06 single point, 4 runs (166 atoms): 729 to 1,142 s each on 16 vCPUs (AMD EPYC)."]}